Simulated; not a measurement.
{"formula": "Co3FeS4", "space_group": "P-43m", "property": "optical response and colour of a metal", "method": {"name": "r²SCAN", "program": "dft", "known_error": "In our tests on 21 metals, its reflectance near 633 nm missed the measured one by 4 percentage points in the median, but by 19 to 28 in copper, TiN and AuAl₂, and in an earlier test by 38 in VN."}, "notes": ["The spectrum is that of independent particles, without local fields or spin–orbit coupling. The free electrons' damping isn't calculated, but taken as 0.1 eV. The transitions between bands are smeared by 0.1 eV, and their lifetimes, which would smooth peaks and dips, are left out.", "A reflectance is a flat surface's at normal incidence, and the colour is that of its mirror reflection in daylight. They and ε are means over polarisations. The film is free-standing and has that mean ε, and the sunlight is AM1.5G. The sphere is far smaller than the wavelength, and a value for a range is a mean over photon energy. The dip is the lowest clear local minimum from 390 to 750 nm, and its place is only rough.", "These are the figures of the magnetic order that is given, and can change much with that order. The plasma energy and colour can be far off if the moments are false.", "The lowest plasmon is taken as the first energy at which ε₁ rises through zero with an ε₂ under 2, or under 5 if that zero is sharp. The strongest peak of energy loss can lie far higher. Over 8 eV ε₁ often grazes zero, so the plasmon can be many eV wide, and another zero could have counted. Its energy hasn't been tested against measurement.", "The remaining notes are on the crystal's structure and ground state.", "Without a U, r²SCAN can turn an insulating sulfide or selenide with moments into a metal, as r²SCAN did GaV₄S₈ in our tests, though most such metals had no gap in HSE06 either.", "r²SCAN can give a metal moments that are too large, or that the real one lacks, and can choose the wrong order."], "structure": {"cell": {"a": 5.256}, "sites": [["Co", "3c", 0, 0.5, 0.5], ["Fe", "1b", 0.5, 0.5, 0.5], ["S", "4e", 0.2546, 0.2546, 0.2546]], "relaxed_in": "r²SCAN", "starting_structure": "a calculated one from the Alexandria database"}, "values": {"unscreened_plasma_energy_of_free_electrons_eV": 1.93, "lowest_plasmon_eV": 20.36, "interband_onset_eV": null, "reflectance_percent": {"450 nm": 33, "550 nm": 39, "633 nm": 40, "650 nm": 40}, "permittivity_at_633_nm": {"ε1": 6.2, "ε2": 12}, "dip_in_reflectance": {"wavelength_nm": 520, "reflectance_percent": 28}, "interband_ε2": {"0.5 eV": 3.4, "0.75 eV": 4.9, "1 eV": 8.9, "1.25 eV": 5.1, "1.5 eV": 9.6, "2 eV": 12, "3 eV": 6.1, "5 eV": 2.6}, "colour_CIELAB": {"L*": 67, "a*": 5, "b*": 7, "C*": 8}, "sunlight_absorbed_by_an_opaque_piece_percent": 66, "daylight_through_a_10_nm_film_percent": 43, "absorption_of_a_small_sphere_in_water_um2_per_um3": {"400 to 700 nm": 21, "700 to 1350 nm": 5.5}, "mean_interband_ε2_from_800_to_2500_nm": 6.6}, "ground_state": {"method": "r²SCAN", "program": "dft", "energy_above_hull_meV_per_atom": 77, "magnetic_order": "ferrimagnetic"}, "notes_on_the_results": {"notes": ["The mean ε₁ first rises through zero at 0.53 eV, but with an ε₂ of 6.2 that is too damped to count as a plasmon. The lowest zero that is sharp, or has little loss, is the plasmon at 20.36 eV.", "Up to 8 eV, the mean ε₂ of the transitions between bands has local peaks of 9.3 at 1.0 eV, 12 at 2.0 eV, 4.0 at 4.3 eV and 5.8 at 5.9 eV. It is already over 1 at 0.3 eV, the lowest energy that is looked at, so no onset is given. A clear window, in which it stays under 1 just above the plasmon, is looked for only where the plasmon lies under 5 eV.", "Between 0.5 and 5 eV, a small sphere of it in water absorbs with its most prominent peak at 3.25 eV, where its cross-section for each volume is 38 μm² per μm³ and ε is 1.1 + 4.5i. The sphere's plasmon needs ε₁ near −3.5 and a small ε₂."]}, "run_times": {"this_property": ["r²SCAN single point with independent-particle optics (8 atoms, 864 k-points, 110 bands, k·p interpolation between the k-points, spin-polarised): 2.1 min on 4 vCPUs (AMD EPYC)."]}}